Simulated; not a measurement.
{"material": "Pd(111) on Mo₂B(101) (CuAl₂ structure)", "family": "metal films on borides", "design": {"metal": "Pd(111)", "substrate": "Mo2B(101)"}, "interface": "Pd(111) on Mo₂B(101) (CuAl₂ structure)", "metal_structure": "fcc", "model": "A clean film on a clean face, at 0 K. It is strained to a common cell with at least six of its atoms to a layer, and never to a smaller one or a multiple of that, even where the two lattices match, so it usually meets the face at many different sites. The work of adhesion is the work to part them, or twice the metal's surface energy if that is less. The contact angle follows from it by the Young–Dupré equation.", "method": "r²SCAN+rVV10 with PAW at 450 eV, in the DFT code. The learned potential PET-MAD searched for the face's reconstruction and the film's placing, and DFT relaxed the lowest that it found, with the ceramic's lower half held and the film's outer layers rigid. There is no dipole correction. Each material's crystal and surface energy, and an insulator's band edges, were calculated once beforehand, and aren't among this design's timed runs.", "check_against_measurements": {"summary": "The work of adhesion was compared with published wetting, mostly read at second hand (Samsonov 1973, Passerone 2006 and 2007, and others). Nearly all is of liquid drops, whose works were divided by 0.78, the median ratio of the liquids' measured tensions to the calculated surface energies. On 18 pairs, changes were 1.21 J/m² off, against 1.36 for predicting none. All 18 were calculated to wet fully, though 13 were measured at over 90°, perhaps on oxidised faces. Each value is then twice the metal's surface energy, whatever the substrate. With one disputed pair, Cu on TiB₂, the method is no better than predicting no change. The height is unchecked. Those pairs are all on TiB₂, ZrB₂ and HfB₂, so the other borides are unchecked, as are films of Sb, Bi and compounds.", "properties": {"work of adhesion": {"bar": "missed, with an error in a change of 1.21 J/m² where at most 0.45 was allowed, and 55% of signs right where 80% were needed", "least_change_taken_as_resolved": "1.3 J/m²"}}}, "work_of_adhesion_J_per_m2": 3.78, "work_to_part_J_per_m2": 4.52, "work_to_part_before_sides_relax_J_per_m2": 4.99, "work_to_part_by_PET_MAD_J_per_m2": 3.78, "given_back_as_sides_relax_J_per_m2": {"film": 0.33, "ceramic": 0.13}, "contact_angle_degrees": 0, "metal_surface_energy_J_per_m2": 1.89, "ceramic_surface_energy_mean_of_both_faces_J_per_m2": 3.54, "first_layer_above_highest_ceramic_atom_angstrom": 1.92, "first_layer_to_nearest_ceramic_atom": {"Pd–Mo": {"least_angstrom": 2.4, "mean_angstrom": 2.58, "film_atoms": 12, "film_atoms_near_the_least": 10, "near_means_within_angstrom": 0.35}, "Pd–B": {"least_angstrom": 2.14, "mean_angstrom": 2.91, "film_atoms": 12, "film_atoms_near_the_least": 3, "near_means_within_angstrom": 0.35}}, "in_the_top_angstrom_of_a_cell_of_the_bare_face": "2 Mo and 1 B", "area_angstrom2": 80.6, "film_principal_strains": [0.0187, 0.0048], "angle_as_laid_between_film_shortest_in_plane_bond_and_face_shortest_repeat_degrees": 7.5, "k_mesh": [5, 2, 1], "crystals": ["Mo₂B is indexed in I4/mcm, with a = 5.530 Å, c = 4.740 Å, as DFT relaxed it. It started from the Crystallography Open Database's entry 1511240, which PET-MAD relaxed first."], "structure_relaxed_by_PET_MAD": {"cell_angstrom": [[3.344, 4.404, 0.0], [-11.602, 8.809, 0.0], [0.0, 0.0, 29.158]], "elements": ["Mo", "Mo", "Mo", "Mo", "B", "B", "B", "B", "Mo", "Mo", "Mo", "Mo", "Mo", "Mo", "Mo", "Mo", "B", "B", "B", "B", "Mo", "Mo", "Mo", "Mo", "Mo", "Mo", "Mo", "Mo", "B", "B", "B", "B", "Mo", "Mo", "Mo", "Mo", "Mo", "Mo", "Mo", "Mo", "B", "B", "B", "B", "Mo", "Mo", "Mo", "Mo", "Mo", "Mo", "Mo", "Mo", "B", "B", "B", "B", "Mo", "Mo", "Mo", "Mo", "Mo", "Mo", "Mo", "Mo", "B", "B", "B", "B", "Mo", "Mo", "Mo", "Mo", "Pd", "Pd", "Pd", "Pd", "Pd", "Pd", "Pd", "Pd", "Pd", "Pd", "Pd", "Pd", "Pd", "Pd", "Pd", "Pd", "Pd", "Pd", "Pd", "Pd", "Pd", "Pd", "Pd", "Pd", "Pd", "Pd", "Pd", "Pd", "Pd", "Pd", "Pd", "Pd", "Pd", "Pd", "Pd", "Pd", "Pd", "Pd", "Pd", "Pd", "Pd", "Pd", "Pd", "Pd", "Pd", "Pd", "Pd", "Pd"], "positions_angstrom": [[-5.477, 8.922, 5.5], [-10.05, 8.922, 5.5], [0.323, 4.518, 5.5], [-4.249, 4.518, 5.5], [-4.465, 6.844, 5.777], [-5.694, 11.248, 5.777], [1.335, 2.44, 5.777], [0.107, 6.844, 5.777], [-2.078, 6.218, 5.97], [-6.651, 6.218, 5.97], [-7.879, 10.623, 5.97], [-0.85, 1.814, 5.97], [-3.223, 8.277, 7.101], [-7.796, 8.277, 7.101], [2.578, 3.872, 7.101], [-1.995, 3.872, 7.101], [-5.458, 7.604, 7.365], [-6.686, 12.009, 7.365], [0.343, 3.2, 7.365], [-0.885, 7.604, 7.365], [-4.375, 5.589, 7.744], [-5.604, 9.994, 7.744], [-10.176, 9.994, 7.744], [0.197, 5.589, 7.744], [-2.097, 6.254, 8.937], [-6.67, 6.254, 8.937], [-7.898, 10.659, 8.937], [-0.869, 1.85, 8.937], [-6.756, 8.601, 9.232], [-11.328, 8.601, 9.232], [-0.955, 4.197, 9.232], [-5.528, 4.197, 9.232], [-4.47, 8.042, 9.521], [-9.042, 8.042, 9.521], [1.331, 3.638, 9.521], [-3.241, 3.638, 9.521], [-4.423, 5.708, 10.757], [-5.656, 10.106, 10.759], [-10.24, 10.096, 10.785], [0.137, 5.696, 10.761], [-2.104, 5.089, 10.954], [-6.668, 5.098, 10.946], [-7.9, 9.495, 10.955], [-0.89, 0.679, 10.978], [-2.247, 7.46, 11.339], [-6.81, 7.462, 11.348], [-8.061, 11.848, 11.363], [-1.029, 3.038, 11.358], [-4.551, 8.207, 12.504], [-9.134, 8.172, 12.491], [1.212, 3.74, 12.538], [-3.35, 3.793, 12.504], [-3.474, 6.197, 12.96], [-8.048, 6.178, 12.964], [-9.31, 10.553, 13.018], [-2.291, 1.754, 12.944], [-5.713, 5.493, 13.113], [-6.968, 9.899, 13.148], [0.04, 1.028, 13.177], [-1.175, 5.5, 13.127], [-2.299, 7.584, 14.462], [-6.821, 7.565, 14.406], [-8.125, 11.939, 14.494], [-1.149, 3.13, 14.41], [-4.474, 6.909, 14.363], [-9.039, 6.89, 14.4], [1.294, 2.454, 14.482], [-3.311, 2.517, 14.411], [-3.358, 4.902, 14.858], [-4.631, 9.284, 14.867], [-9.21, 9.158, 14.854], [1.03, 4.835, 14.836], [-2.077, 6.454, 16.866], [-0.454, 8.656, 17.158], [-3.103, 9.026, 16.904], [-6.087, 9.329, 16.935], [-1.512, 11.264, 16.456], [-4.378, 11.513, 16.804], [-6.994, 12.065, 16.896], [-9.719, 12.342, 16.872], [-5.325, 14.301, 17.123], [-8.091, 14.584, 16.08], [0.792, 6.35, 16.848], [2.512, 8.473, 16.847], [-0.748, 5.598, 19.156], [0.958, 7.788, 19.216], [-1.934, 8.107, 19.25], [-4.686, 8.464, 19.132], [-0.246, 10.359, 19.175], [-2.999, 10.686, 19.092], [-5.787, 11.018, 19.164], [-8.526, 11.476, 19.238], [-4.116, 13.195, 19.223], [-6.896, 13.652, 19.179], [-9.599, 14.036, 19.078], [-7.927, 16.214, 19.116], [0.472, 4.596, 21.412], [2.144, 6.798, 21.412], [-0.626, 7.165, 21.412], [-3.396, 7.532, 21.412], [1.046, 9.367, 21.412], [-1.724, 9.734, 21.412], [-4.493, 10.102, 21.412], [-7.263, 10.468, 21.412], [-2.821, 12.304, 21.412], [-5.591, 12.671, 21.412], [-8.36, 13.038, 21.412], [-6.688, 15.24, 21.412], [-2.106, 6.554, 23.658], [-0.434, 8.756, 23.658], [-3.204, 9.123, 23.658], [-5.974, 9.49, 23.658], [-1.532, 11.325, 23.658], [-4.302, 11.692, 23.658], [-7.071, 12.059, 23.658], [-9.841, 12.426, 23.658], [-5.399, 14.261, 23.658], [-8.169, 14.628, 23.658], [0.663, 6.186, 23.658], [2.335, 8.389, 23.658]]}, "structure_relaxed_by_DFT": {"cell_angstrom": [[3.344, 4.404, 0.0], [-11.602, 8.809, 0.0], [0.0, 0.0, 29.158]], "elements": ["Mo", "Mo", "Mo", "Mo", "B", "B", "B", "B", "Mo", "Mo", "Mo", "Mo", "Mo", "Mo", "Mo", "Mo", "B", "B", "B", "B", "Mo", "Mo", "Mo", "Mo", "Mo", "Mo", "Mo", "Mo", "B", "B", "B", "B", "Mo", "Mo", "Mo", "Mo", "Mo", "Mo", "Mo", "Mo", "B", "B", "B", "B", "Mo", "Mo", "Mo", "Mo", "Mo", "Mo", "Mo", "Mo", "B", "B", "B", "B", "Mo", "Mo", "Mo", "Mo", "Mo", "Mo", "Mo", "Mo", "B", "B", "B", "B", "Mo", "Mo", "Mo", "Mo", "Pd", "Pd", "Pd", "Pd", "Pd", "Pd", "Pd", "Pd", "Pd", "Pd", "Pd", "Pd", "Pd", "Pd", "Pd", "Pd", "Pd", "Pd", "Pd", "Pd", "Pd", "Pd", "Pd", "Pd", "Pd", "Pd", "Pd", "Pd", "Pd", "Pd", "Pd", "Pd", "Pd", "Pd", "Pd", "Pd", "Pd", "Pd", "Pd", "Pd", "Pd", "Pd", "Pd", "Pd", "Pd", "Pd", "Pd", "Pd"], "positions_angstrom": [[-5.477, 8.922, 5.5], [-10.05, 8.922, 5.5], [0.323, 4.518, 5.5], [-4.249, 4.518, 5.5], [-4.465, 6.844, 5.777], [-5.694, 11.248, 5.777], [1.335, 2.44, 5.777], [0.107, 6.844, 5.777], [-2.078, 6.218, 5.97], [-6.651, 6.218, 5.97], [-7.879, 10.623, 5.97], [-0.85, 1.814, 5.97], [-3.223, 8.277, 7.101], [-7.796, 8.277, 7.101], [2.578, 3.872, 7.101], [-1.995, 3.872, 7.101], [-5.458, 7.604, 7.365], [-6.686, 12.009, 7.365], [0.343, 3.2, 7.365], [-0.885, 7.604, 7.365], [-4.375, 5.589, 7.744], [-5.604, 9.994, 7.744], [-10.176, 9.994, 7.744], [0.197, 5.589, 7.744], [-2.097, 6.254, 8.937], [-6.67, 6.254, 8.937], [-7.898, 10.659, 8.937], [-0.869, 1.85, 8.937], [-6.756, 8.601, 9.232], [-11.328, 8.601, 9.232], [-0.955, 4.197, 9.232], [-5.528, 4.197, 9.232], [-4.47, 8.042, 9.521], [-9.042, 8.042, 9.521], [1.331, 3.638, 9.521], [-3.241, 3.638, 9.521], [-4.413, 5.69, 10.752], [-5.654, 10.091, 10.767], [-10.233, 10.081, 10.783], [0.143, 5.679, 10.758], [-2.082, 5.078, 10.941], [-6.641, 5.087, 10.92], [-7.888, 9.489, 10.949], [-0.874, 0.675, 10.971], [-2.232, 7.449, 11.327], [-6.81, 7.445, 11.333], [-8.052, 11.848, 11.354], [-1.023, 3.033, 11.342], [-4.526, 8.186, 12.464], [-9.111, 8.14, 12.495], [1.236, 3.713, 12.52], [-3.327, 3.768, 12.482], [-3.456, 6.18, 12.919], [-8.028, 6.158, 12.954], [-9.292, 10.53, 12.98], [-2.262, 1.738, 12.904], [-5.695, 5.47, 13.096], [-6.944, 9.875, 13.134], [0.057, 1.021, 13.158], [-1.152, 5.474, 13.117], [-2.299, 7.57, 14.436], [-6.782, 7.556, 14.389], [-8.102, 11.928, 14.448], [-1.148, 3.112, 14.407], [-4.485, 6.9, 14.348], [-9.033, 6.877, 14.436], [1.296, 2.45, 14.509], [-3.313, 2.509, 14.442], [-3.4, 4.9, 14.829], [-4.642, 9.25, 14.844], [-9.215, 9.172, 14.834], [1.05, 4.839, 14.794], [-2.085, 6.452, 16.827], [-0.446, 8.668, 17.109], [-3.098, 9.021, 16.839], [-6.099, 9.308, 16.889], [-1.515, 11.25, 16.456], [-4.419, 11.478, 16.714], [-7.017, 12.016, 16.841], [-9.772, 12.263, 16.777], [-5.328, 14.254, 17.068], [-8.114, 14.557, 16.091], [0.738, 6.361, 16.761], [2.497, 8.47, 16.81], [-0.742, 5.589, 19.081], [0.961, 7.773, 19.132], [-1.942, 8.1, 19.166], [-4.678, 8.462, 19.05], [-0.254, 10.362, 19.106], [-2.996, 10.691, 18.994], [-5.787, 11.01, 19.09], [-8.534, 11.469, 19.146], [-4.119, 13.177, 19.144], [-6.908, 13.641, 19.091], [-9.604, 14.011, 18.948], [-7.931, 16.186, 19.03], [0.475, 4.588, 21.312], [2.147, 6.791, 21.312], [-0.623, 7.158, 21.312], [-3.393, 7.525, 21.312], [1.049, 9.36, 21.312], [-1.721, 9.727, 21.312], [-4.49, 10.094, 21.312], [-7.26, 10.461, 21.312], [-2.818, 12.296, 21.312], [-5.588, 12.663, 21.312], [-8.357, 13.03, 21.312], [-6.685, 15.232, 21.312], [-2.104, 6.546, 23.559], [-0.432, 8.748, 23.559], [-3.201, 9.115, 23.559], [-5.971, 9.482, 23.559], [-1.529, 11.317, 23.559], [-4.299, 11.684, 23.559], [-7.068, 12.052, 23.559], [-9.838, 12.418, 23.559], [-5.396, 14.254, 23.559], [-8.166, 14.621, 23.559], [0.666, 6.179, 23.559], [2.338, 8.381, 23.559]]}, "work_of_adhesion_is_capped": "The calculated work to part is larger than the metal's own work of cohesion, so the work of adhesion is the latter. The work to part is the interface's, and a margin of under about 0.1 J/m² doesn't settle which would break first.", "run_times": ["search of a film's placings with PET-MAD (120 atoms): 105 s on 16 vCPUs (AMD EPYC).", "r²SCAN+rVV10 relaxation of a slab, 5 runs (48 to 120 atoms): 47 to 474 s each on 16 vCPUs (AMD EPYC, Intel Xeon)."]}